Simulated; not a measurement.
{"formula": "Y3OsO7", "space_group": "C222_1", "property": "effective masses", "method": {"name": "r²SCAN without spin–orbit coupling or phonons, as the bare bands' conductivity masses, averaged over each edge's carriers at 300 K", "program": "The DFT code and BoltzTraP2 26.3.1"}, "notes": ["A carrier's mass is the harmonic mean over directions.", "The distance to the next band is the least at one k-point, among the states within 0.1 eV of the edge.", "Spin–orbit coupling on its heavy atoms can change the masses markedly.", "The moments are held in their order, which a real crystal may have lost at 300 K. Another order, even of nearly the same energy, can halve or double a heavy mass.", "Values are capped at 50 mₑ. A heavier mass is only rough, and the interpolation's noise can make it far too light.", "Coordinates of k are in the reciprocal axes of the conventional cell.", "The remaining notes are on the crystal's structure and ground state.", "With spin–orbit coupling a gap in r²SCAN is usually too narrow, so it needn't be nearer the real one than the gap without.", "The magnetic orders were compared without spin–orbit coupling, which is strong on Os, and can change which is lowest.", "r²SCAN can choose the wrong magnetic order, or give one to a crystal that really has none."], "caution": "Some of these results are doubtful; see the notes after them.", "values": {"electron_mass_mₑ": 1.8, "electron_masses_by_direction_mₑ": {"along c": 0.7, "along b": 5.4, "along a": 15}, "electron_density_of_states_mass_mₑ": 2.8, "effective_density_of_conduction_states_at_300_K_per_cm3": 1.2e+20, "conduction_bottom_at": "Γ", "distance_to_the_next_conduction_band_of_its_spin_eV": 0.44, "hole_mass_mₑ": 3.6, "hole_masses_by_direction_mₑ": {"along a": 1.2, "along b": 47, "along c": "over 50"}, "hole_density_of_states_mass_mₑ": 10, "effective_density_of_valence_states_at_300_K_per_cm3": 8.3e+20, "valence_top_at": "near k = (0.54, 0, 0.5)", "distance_to_the_next_valence_band_of_its_spin_eV": 0.08}, "structure": {"cell": {"a": 7.415, "b": 10.441, "c": 7.374}, "sites": [["Y", "4a", 0.0039, 0, 0], ["Y", "8c", 0.2339, 0.2665, 0.7507], ["Os", "4a", 0.5, 0, 0], ["O", "4b", 0, 0.1306, 0.25], ["O", "4b", 0, 0.5655, 0.25], ["O", "4b", 0, 0.8623, 0.25], ["O", "8c", 0.195, 0.3762, 0.0291], ["O", "8c", 0.1974, 0.3767, 0.4723]], "relaxed_in": "r²SCAN", "starting_structure": "a calculated one from the Alexandria database"}, "ground_state": {"method": "r²SCAN", "program": "dft", "energy_above_hull_meV_per_atom": 0, "magnetic_order": "antiferromagnetic"}, "notes_on_the_results": {"notes": ["Holes, whose edge lies at a point near k = (0.54, 0, 0.5): 1.24 mₑ along a, 47.3 along b and 86 along c, with a harmonic mean of 3.58. Their density-of-states mass, with all bands and valleys, is 10.3 mₑ. At the edge's own wavevector, the next band of its spin lies 0.35 eV lower. Among the states within 0.1 eV of the edge, that vertical distance falls to about 0.08 eV.", "The gap of these bands, 1.09 eV, is well under HSE06's, 2.32, so their edges may be other states than the real ones, or have other shapes.", "The remaining notes are on the crystal's structure and ground state.", "The crystal's structure is within 0.1 Å of space group Cmcm.", "Without a U, the gap in r²SCAN of a compound with moments on an open d shell can be several times too narrow."], "on_the_method": {"known_error": "We have no test on magnets or on bands as narrow as its holes', whose masses depend strongly on the functional, and whose real carriers often hop as small polarons."}}, "run_times": {"this_property": ["r²SCAN single point with band energies, 5 runs (22 atoms, 128 k-points, spin-polarised): from 85 s (bands at 59 k-points) to 2.5 min (bands at 299 k-points) on 16 vCPUs, summing to 9.1 min.", "BoltzTraP2, band interpolation and Boltzmann transport (22 atoms, 10 bands, 578 irreducible k-points): 6 s on 4 vCPUs (AMD EPYC).", "Together these used 2.4 vCPU-hours."]}}